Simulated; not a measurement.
{"formula": "Li2InGaS4", "space_group": "I-4", "property": "spin–orbit splittings at the band edges", "method": {"name": "r²SCAN with spin–orbit coupling", "program": "dft", "known_error": "In our tests on 11 semiconductors with no atom heavier than tellurium, r²SCAN's split-off energies were typically 5% under the measured ones (in Carrier and Wei, arXiv:cond-mat/0403409), while its gaps are usually too narrow, and its spin splittings have had only one test against measurement (Sakano et al., arXiv:1205.3005)."}, "notes": ["The bands, and so the gap, were made self-consistent with spin–orbit coupling, with no atom moved.", "The remaining notes are on the crystal's structure and ground state.", "The gap in r²SCAN is typically 20 to 30% too narrow, by our tests."], "structure": {"cell": {"a": 5.64, "c": 10.759}, "sites": [["Li", "2a", 0, 0, 0], ["Li", "2c", 0, 0.5, 0.25], ["In", "2b", 0, 0, 0.5], ["Ga", "2d", 0, 0.5, 0.75], ["S", "8g", 0.2332, 0.2583, 0.8688]], "relaxed_in": "r²SCAN", "starting_structure": "a calculated one from the Open Quantum Materials Database"}, "values": {"r²SCAN_gap_without_the_coupling_eV": 3.1, "r²SCAN_gap_with_the_coupling_eV": 3.09, "valence_top_at": "Γ", "conduction_bottom_at": "Γ", "valence_split_off_energy_eV": 0.081, "valence_spin_splitting_meV": 0, "valence_spin_splitting_coefficient_α_eV_Å": "under 0.05", "conduction_spin_splitting_meV": 0, "conduction_spin_splitting_coefficient_α_eV_Å": "under 0.05"}, "ground_state": {"method": "r²SCAN", "program": "dft", "energy_above_hull_meV_per_atom": 2, "magnetic_order": "none"}, "notes_on_the_results": {"notes": ["Without the coupling, the valence edge at Γ has three levels within 89 meV. With it, the second pair of levels there lies 74 meV lower than the first, and the third 139 meV lower. That fits one threefold level which the crystal field has split, with a split-off energy of 81 meV, though the levels' orbitals weren't examined.", "Without the coupling, the conduction edge isn't a threefold level that lies clear of the other bands, so it gets no split-off energy.", "Spins at the valence edge: the band's two branches lie within 1 meV of each other. Near Γ they have no splitting that is linear in k, or one with a coefficient under 0.05 eV Å. The fit gives about 0.036, which is too small to be resolved here.", "Spins at the conduction edge: the band's two branches lie within 1 meV of each other. Near Γ they have no splitting that is linear in k, or one with a coefficient under 0.05 eV Å."]}, "run_times": {"this_property": ["r²SCAN+SOC single point with band energies (8 atoms, 4×4×4 k-mesh, with a search for the band edges over many further k-points): 8 s on 16 vCPUs (AMD EPYC)."]}}